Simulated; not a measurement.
{"formula": "Rb2FeO4", "space_group": "Pnma", "property": "orbital make-up of the electronic states", "method": {"name": "r²SCAN+U (U = 2.5 eV on Fe), with Löwdin's projections of the states", "program": "our DFT code", "known_error": "In our tests on eleven compounds of Cr to Ni, VASP's U, which acts on other orbitals than our DFT code's, gave the d states 1 to 9 points more of the valence edge, in one made the lowest empty state another band's, and moved the d states' centre up by up to 0.4 eV and the anion's p down by up to 0.6 in the five where those were compared, while another choice of orbitals often changes a share by 10 to 60% of itself."}, "notes": ["Our DFT code projects the states on free atoms' orbitals, made orthogonal by Löwdin's method, and our own script averages over energy, so counts and shares are approximate.", "A shell's centre is the mean energy of the middle 80% of its filled states, over all its element's atoms, and its marks are the means around their 10% and 90% points. Its count includes its share of the bonds, so a formally empty shell has one too.", "What a shell has below the lowest energy that is counted, as in the 2s bands of N, O and F, is left out, so its count can be short.", "Energies are from the valence-band top, and states are counted down to −12 eV, or −17 for Rb 4p. A shell may have gaps between its marks, so its centre is a mean and needn't be a level. Weight in a distant band can pull a mark far out, and the centre too.", "The U lowers the filled states of the shell that it acts on and raises the empty ones, so these figures depend on its size.", "The shares of the highest filled and the lowest empty state are means over any states that are degenerate with them. Those within 0.3 eV can differ, since a flatter band nearby can outweigh that state.", "The rest of the states lies in shells that aren't named, such as most elements' outer s, or in no orbital, as between the atoms. Most metals' empty p shells aren't projected on, so their neighbours' counts and shares take in part of that weight.", "These states are calculated without spin–orbit coupling, which would split Rb 4p.", "The remaining notes are on the crystal's structure and ground state.", "In our tests on oxides, the gap in r²SCAN with a U missed measured ones by 0.5 eV on average, and was about as often too wide as too narrow.", "r²SCAN+U can choose the wrong magnetic order, or give one to a crystal that really has none."], "caution": "The crystal's structure or ground state is in some doubt; see the notes after the results.", "values": {"filled_shells": {"Rb 4p": {"electrons_per_atom": 6.0, "centre_eV": -8.93, "lower_mark_eV": -9.2, "upper_mark_eV": -8.6}, "Fe 3d": {"electrons_per_atom": 5.7, "centre_eV": -4.79, "lower_mark_eV": -6.1, "upper_mark_eV": -2.2}, "O 2p": {"electrons_per_atom": 4.8, "centre_eV": -2.17, "lower_mark_eV": -4.7, "upper_mark_eV": -0.4}}, "shares_within_0.3_eV_of_the_valence_band_top_percent": {"O 2p": 75, "Fe 3d": 22, "the rest": 3}, "shares_within_0.3_eV_of_the_conduction_band_bottom_percent": {"O 2p": 53, "Fe 3d": 42, "the rest": 6}, "shares_of_the_highest_filled_state_percent": {"O 2p": 76, "Fe 3d": 22, "the rest": 2}, "shares_of_the_lowest_empty_state_percent": {"O 2p": 48, "Fe 3d": 44, "the rest": 8}}, "structure": {"cell": {"a": 8.006, "b": 6.001, "c": 10.625}, "sites": [["Rb", "4c", 0.0171, 0.25, 0.1943], ["Rb", "4c", 0.3354, 0.25, 0.908], ["Fe", "4c", 0.2649, 0.25, 0.579], ["O", "4c", 0.2035, 0.25, 0.4313], ["O", "4c", 0.4689, 0.25, 0.5886], ["O", "8d", 0.1894, 0.0268, 0.6479]], "relaxed_in": "r²SCAN+U (U = 2.5 eV on Fe)", "starting_structure": "a calculated one from the Materials Project"}, "ground_state": {"method": "r²SCAN+U", "program": "our DFT code", "energy_above_hull_meV_per_atom": 60, "magnetic_order": "antiferromagnetic", "kind_of_order_is_decided_in_this_method": false}, "notes_on_the_results": {"notes": ["The highest energy at which Rb 4p holds most of the states is −8.58 eV, and the next band begins 2.35 eV above that.", "The remaining notes are on the crystal's structure and ground state.", "The magnetic order is undecided, since the lowest states are too close to rank with confidence.", "The gap depends on the order: in r²SCAN+U and on the same k-points, another state, with a net moment of 2.0 μB per formula unit, has a gap that is 0.14 eV narrower.", "The electrons with a U may settle in several states, and this is the lowest that a search found in this cell."]}, "run_times": {"this_property": ["Our DFT code, r²SCAN+U single point with density of states (28 atoms, 36 k-points, 378-point k-mesh for the density of states, spin-polarised): 2.6 min on 16 vCPUs (AMD EPYC)."]}}